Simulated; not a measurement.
{"formula": "NaFe3Br9", "space_group": "Cc", "property": "altermagnetism and spin splitting", "method": {"name": "r²SCAN+U+rVV10 (U = 2.5 eV on Fe)", "program": "dft", "known_error": "Its classing of a given order agreed with a second analysis for all 137 antiferromagnets in our tests, and r²SCAN overstated the largest splitting by 40% in the one metal that we set against photoemission (Yang et al., arXiv:2405.12575)."}, "notes": ["These values belong to the calculated collinear order, which may well not be the real one, and another order would have others.", "The remaining notes are on the crystal's structure and ground state.", "In our tests on five chlorides and bromides, the gap in r²SCAN with a U was up to 1.5 eV too narrow.", "r²SCAN+U+rVV10 can choose the wrong magnetic order, or give one to a crystal that really has none."], "caution": "The crystal's structure or ground state is in some doubt; see the notes after the results.", "structure": {"cell": {"a": 18.211, "b": 9.562, "c": 13.49, "beta": 133.69}, "sites": [["Na", "4a", 0, 0.1832, 0], ["Fe", "4a", 0.0965, 0.4301, 0.7803], ["Fe", "4a", 0.2129, 0.1125, 0.7371], ["Fe", "4a", 0.3225, 0.4033, 0.6511], ["Br", "4a", -0.011, 0.2907, 0.7736], ["Br", "4a", 0.0215, 0.5097, 0.5652], ["Br", "4a", 0.0473, 0.1273, 0.5246], ["Br", "4a", 0.1433, 0.3704, 0.4162], ["Br", "4a", 0.2522, 0.2961, 0.8948], ["Br", "4a", 0.2368, 0.1026, 0.3321], ["Br", "4a", 0.3003, 0.4116, 0.2461], ["Br", "4a", 0.3301, 0.1451, 0.7142], ["Br", "4a", 0.4546, 0.4039, 0.6556]], "relaxed_in": "r²SCAN+U+rVV10 (U = 2.5 eV on Fe)", "starting_structure": "a calculated one from the Alexandria database"}, "values": {"is_altermagnet": true, "largest_spin_moment_within_a_sphere_μB": 3.86, "wave_type": "d", "mean_splitting_in_the_top_1_eV_of_filled_states_eV": 0.012, "mean_splitting_in_the_bottom_1_eV_of_empty_states_eV": 0.004, "largest_splitting_in_those_filled_states_eV": 0.065, "is_clearly_below_other_sorts_of_order": null, "best_other_order_less_best_altermagnet_meV_per_magnetic_atom": 0.6}, "ground_state": {"method": "r²SCAN+U+rVV10", "program": "dft", "energy_above_hull_meV_per_atom": 97, "magnetic_order": "antiferromagnetic"}, "notes_on_the_results": {"notes": ["In the calculated order, spins are opposed in all of the Fe1–Fe2 pairs at 3.97 Å and in all of the Fe1–Fe3 pairs at 4.01 Å. An element's sites are numbered as they come in the structure. The real crystal's pattern can be another.", "It is an altermagnet, of d-wave type. No translation or inversion takes one spin's atoms to the other's, but a glide reflection does. So the two spins' bands are split, with a sign that changes across two surfaces through Γ. Of the orders that were searched, the best that isn't an altermagnet lies 0.8 meV per Fe higher. That compares the best order of each sort on the structure and k-points of the search's rougher runs, and so leaves out what each gains by relaxing. An order that alternates from cell to cell is no altermagnet. For each of the 5 distinct ways to double the cell, the one that is most like this order was also run, with no atom moved from this order's own relaxed structure. The lowest of those, which alternates across the (1 0 −1) planes, lies 0.6 meV per Fe higher. The energy that is given for the best other order counts the lowest of the doubled cells too.", "The splittings leave out spin–orbit coupling, and are between each band and the same band of the other spin at its k-point. A mean splitting is over a mesh of 251 k-points that is skewed to keep off the planes where symmetry allows no splitting. The largest splitting found in the top 1 eV of the filled states is 0.065 eV, between −1.04 and −0.98 eV from the valence top, at a point near k = (0.25, 0.33, 0). Bands are paired in order of energy, which understates a splitting where they cross. Here k is in the reciprocal axes of the conventional cell.", "The remaining notes are on the crystal's structure and ground state.", "The crystal's relaxation moved far from the starting structure."]}, "run_times": {"this_property": ["r²SCAN+U+rVV10 single point with band energies (26 atoms, 45 k-points, bands at 125 k-points, spin-polarised): 1.9 min on 16 vCPUs (AMD EPYC).", "r²SCAN+U+rVV10 single point, 6 runs (spin-polarised): from 36 s to 1.9 min (both of those: 52 atoms, 16 k-points) on 16 vCPUs, summing to 6.1 min.", "Together these used 2.1 vCPU-hours."]}}